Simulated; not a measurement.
{"series": "ZrO2 with 1 Ga on cation sites and 1 X on cation sites, in a cell of 32 formula units, stress-free", "what_changes": "the element X", "about": "These values are gathered from the members' own records, and the series may have further members that aren't given here. A pair of members is compared in the methods that have both. The methods disagree on it if two put it in opposite orders, each by more than any stated margin, and it's otherwise too close to tell if one is within that margin. Signs are counted likewise. A percentage is null where the mean size is within the margin. Agreement between methods doesn't show that they're right.", "quantities": [{"quantity": "the monoclinic (P2₁/c) phase's energy over the polar phase's, in meV per formula unit", "methods_and_checks": ["DFT, from structures that the learned potential PET-MAD proposed. Each semilocal functional has its own relaxations, and any other method is a single point on those of r²SCAN+rVV10. The nearest checks against measurements follow, for r²SCAN+rVV10. The tetragonal phase's energy over the monoclinic's at 0 K, against the heats of that change in hot HfO2 and ZrO2: 28% too high on 2 values (mark 30%); the change is 98% off. This missed our marks. Whether the dopants with which one lab found a high remanent polarisation (Y, La, Sr, Ba, Nd, Sm and Er) favour polar over monoclinic HfO2, at 6.25%, more than those with a low one (Al, Ga, In, Mg, Co and Ni): 42 of 42 pairs go the right way. This met our marks. The order within either group wasn't tested. Which way HfO2's phases move with more Y, Sr, Ba, Mg or Ce, against experiment: 5 of 6 go the right way. This met our marks. The wrong one is Mg's."], "members": [{"member": "Nb", "r²SCAN+rVV10": -34.0, "r²SCAN": -49.4, "PBEsol": -51.8, "LDA": -39.5, "HSE06": -61.1}, {"member": "Ta", "r²SCAN+rVV10": -34.1, "r²SCAN": -49.7, "PBEsol": -51.9, "LDA": -39.6, "HSE06": -61.4}, {"member": "V", "r²SCAN+rVV10": -30.0, "r²SCAN": -44.6, "PBEsol": -47.4, "LDA": -36.3, "HSE06": -57.4}], "agreement": {"margin": 2.0, "all methods": {"on_each_member's_sign": {"agree": 3, "disagree": 0}, "on_each_pair's_order": {"agree": 2, "disagree": 0, "too_close_to_tell": 1}}, "r²SCAN against r²SCAN+rVV10": {"on_each_member's_sign": {"agree": 3, "disagree": 0}, "on_each_pair's_order": {"agree": 2, "disagree": 0, "too_close_to_tell": 1}, "mean_difference": -15.2, "mean_absolute_difference_as_percent_of_the_mean_size": 46.5, "mean_absolute_difference_in_changes_between_members_as_percent_of_their_mean_size": 24.4}, "PBEsol against r²SCAN+rVV10": {"on_each_member's_sign": {"agree": 3, "disagree": 0}, "on_each_pair's_order": {"agree": 2, "disagree": 0, "too_close_to_tell": 1}, "mean_difference": -17.7, "mean_absolute_difference_as_percent_of_the_mean_size": 54.0, "mean_absolute_difference_in_changes_between_members_as_percent_of_their_mean_size": 9.8}, "LDA against r²SCAN+rVV10": {"on_each_member's_sign": {"agree": 3, "disagree": 0}, "on_each_pair's_order": {"agree": 2, "disagree": 0, "too_close_to_tell": 1}, "mean_difference": -5.77, "mean_absolute_difference_as_percent_of_the_mean_size": 17.6, "mean_absolute_difference_in_changes_between_members_as_percent_of_their_mean_size": 19.5}, "HSE06 against r²SCAN+rVV10": {"on_each_member's_sign": {"agree": 3, "disagree": 0}, "on_each_pair's_order": {"agree": 2, "disagree": 0, "too_close_to_tell": 1}, "mean_difference": -27.3, "mean_absolute_difference_as_percent_of_the_mean_size": 83.4, "mean_absolute_difference_in_changes_between_members_as_percent_of_their_mean_size": 7.3}}}, {"quantity": "the tetragonal (P4₂/nmc) phase's energy over the polar phase's, in meV per formula unit", "methods_and_checks": ["DFT, from structures that the learned potential PET-MAD proposed. Each semilocal functional has its own relaxations, and any other method is a single point on those of r²SCAN+rVV10. The nearest checks against measurements follow, for r²SCAN+rVV10. The tetragonal phase's energy over the monoclinic's at 0 K, against the heats of that change in hot HfO2 and ZrO2: 28% too high on 2 values (mark 30%); the change is 98% off. This missed our marks. Whether the dopants with which one lab found a high remanent polarisation (Y, La, Sr, Ba, Nd, Sm and Er) favour polar over monoclinic HfO2, at 6.25%, more than those with a low one (Al, Ga, In, Mg, Co and Ni): 42 of 42 pairs go the right way. This met our marks. The order within either group wasn't tested. Which way HfO2's phases move with more Y, Sr, Ba, Mg or Ce, against experiment: 5 of 6 go the right way. This met our marks. The wrong one is Mg's."], "members": [{"member": "Nb", "r²SCAN+rVV10": 8.9, "r²SCAN": 11.8, "PBEsol": 10.3, "LDA": -4.4, "HSE06": 13.6}, {"member": "Ta", "r²SCAN+rVV10": 11.7, "r²SCAN": 14.4, "PBEsol": 12.8, "LDA": -2.0, "HSE06": 16.5}, {"member": "V", "r²SCAN+rVV10": -9.2, "r²SCAN": -4.6, "PBEsol": -6.5, "LDA": -22.0, "HSE06": -4.3}], "agreement": {"margin": 2.0, "all methods": {"on_each_member's_sign": {"agree": 1, "disagree": 1, "too_close_to_tell": 1}, "on_each_pair's_order": {"agree": 3, "disagree": 0}}, "r²SCAN against r²SCAN+rVV10": {"on_each_member's_sign": {"agree": 3, "disagree": 0}, "on_each_pair's_order": {"agree": 3, "disagree": 0}, "mean_difference": 3.4, "mean_absolute_difference_as_percent_of_the_mean_size": 34.2, "mean_absolute_difference_in_changes_between_members_as_percent_of_their_mean_size": 9.1}, "PBEsol against r²SCAN+rVV10": {"on_each_member's_sign": {"agree": 3, "disagree": 0}, "on_each_pair's_order": {"agree": 3, "disagree": 0}, "mean_difference": 1.73, "mean_absolute_difference_as_percent_of_the_mean_size": 17.4, "mean_absolute_difference_in_changes_between_members_as_percent_of_their_mean_size": 7.7}, "LDA against r²SCAN+rVV10": {"on_each_member's_sign": {"agree": 1, "disagree": 1, "too_close_to_tell": 1}, "on_each_pair's_order": {"agree": 3, "disagree": 0}, "mean_difference": -13.3, "mean_absolute_difference_as_percent_of_the_mean_size": 133.6, "mean_absolute_difference_in_changes_between_members_as_percent_of_their_mean_size": 4.3}, "HSE06 against r²SCAN+rVV10": {"on_each_member's_sign": {"agree": 3, "disagree": 0}, "on_each_pair's_order": {"agree": 3, "disagree": 0}, "mean_difference": 4.8, "mean_absolute_difference_as_percent_of_the_mean_size": 48.3, "mean_absolute_difference_in_changes_between_members_as_percent_of_their_mean_size": 1.0}}}, {"quantity": "the polar phase's gap, in eV", "methods_and_checks": ["DFT, from structures that the learned potential PET-MAD proposed. Each semilocal functional has its own relaxations, and any other method is a single point on those of r²SCAN+rVV10. The gap counts a defect's level. The nearest checks against measurements follow. The HSE06 gap, against a film of Hf0.5Zr0.5O2: 6% too high on 1 value (mark 10%). This met our marks."], "members": [{"member": "Nb", "r²SCAN+rVV10": 3.54, "r²SCAN": 3.56, "PBEsol": 3.13, "LDA": 3.13, "HSE06": 4.64}, {"member": "Ta", "r²SCAN+rVV10": 4.11, "r²SCAN": 4.13, "PBEsol": 3.61, "LDA": 3.6, "HSE06": 5.23}, {"member": "V", "r²SCAN+rVV10": 2.07, "r²SCAN": 2.15, "PBEsol": 1.78, "LDA": 1.72, "HSE06": 3.23}], "agreement": {"margin": 0.03, "all methods": {"on_each_member's_sign": {"agree": 3, "disagree": 0}, "on_each_pair's_order": {"agree": 3, "disagree": 0}}, "r²SCAN against r²SCAN+rVV10": {"on_each_member's_sign": {"agree": 3, "disagree": 0}, "on_each_pair's_order": {"agree": 3, "disagree": 0}, "mean_difference": 0.04, "mean_absolute_difference_as_percent_of_the_mean_size": 1.2, "mean_absolute_difference_in_changes_between_members_as_percent_of_their_mean_size": 2.9}, "PBEsol against r²SCAN+rVV10": {"on_each_member's_sign": {"agree": 3, "disagree": 0}, "on_each_pair's_order": {"agree": 3, "disagree": 0}, "mean_difference": -0.4, "mean_absolute_difference_as_percent_of_the_mean_size": 12.3, "mean_absolute_difference_in_changes_between_members_as_percent_of_their_mean_size": 10.3}, "LDA against r²SCAN+rVV10": {"on_each_member's_sign": {"agree": 3, "disagree": 0}, "on_each_pair's_order": {"agree": 3, "disagree": 0}, "mean_difference": -0.423, "mean_absolute_difference_as_percent_of_the_mean_size": 13.1, "mean_absolute_difference_in_changes_between_members_as_percent_of_their_mean_size": 7.8}, "HSE06 against r²SCAN+rVV10": {"on_each_member's_sign": {"agree": 3, "disagree": 0}, "on_each_pair's_order": {"agree": 3, "disagree": 0}, "mean_difference": 1.13, "mean_absolute_difference_as_percent_of_the_mean_size": 34.8, "mean_absolute_difference_in_changes_between_members_as_percent_of_their_mean_size": 2.9}}}, {"quantity": "the barrier to uniform reversal by the tetragonal structure, in meV per formula unit", "methods_and_checks": ["DFT, from structures that the learned potential PET-MAD proposed. Each semilocal functional has its own relaxations, and any other method is a single point on those of r²SCAN+rVV10. A barrier is its top over the starting state, so it leaves out the larger climb from any lower structure on the way. Barriers have no measured values. The nearest checks against measurements follow, for r²SCAN+rVV10. The steepest slope of a uniform reversal's energy against its polarisation, on the route where it's least, against the coercive fields along c of (111) HfO2 films with Ce, Y or Zr: 7.7 times as large on 5 values (mark 50%). This missed our marks. Films switch by nuclei and moving walls."], "members": [{"member": "Nb", "r²SCAN+rVV10": 27.3, "r²SCAN": 25.2, "PBEsol": 28.0, "LDA": 27.3, "HSE06": 25.1}, {"member": "Ta", "r²SCAN+rVV10": 30.0, "r²SCAN": 28.4, "PBEsol": 30.2, "LDA": 28.5, "HSE06": 28.2}, {"member": "V", "r²SCAN+rVV10": 18.6, "r²SCAN": 17.0, "PBEsol": 20.1, "LDA": 21.2, "HSE06": 16.6}], "agreement": {"margin": 2.0, "all methods": {"on_each_member's_sign": {"agree": 3, "disagree": 0}, "on_each_pair's_order": {"agree": 2, "disagree": 0, "too_close_to_tell": 1}}, "r²SCAN against r²SCAN+rVV10": {"on_each_member's_sign": {"agree": 3, "disagree": 0}, "on_each_pair's_order": {"agree": 3, "disagree": 0}, "mean_difference": -1.77, "mean_absolute_difference_as_percent_of_the_mean_size": 7.0, "mean_absolute_difference_in_changes_between_members_as_percent_of_their_mean_size": 4.4}, "PBEsol against r²SCAN+rVV10": {"on_each_member's_sign": {"agree": 3, "disagree": 0}, "on_each_pair's_order": {"agree": 3, "disagree": 0}, "mean_difference": 0.8, "mean_absolute_difference_as_percent_of_the_mean_size": 3.2, "mean_absolute_difference_in_changes_between_members_as_percent_of_their_mean_size": 11.4}, "LDA against r²SCAN+rVV10": {"on_each_member's_sign": {"agree": 3, "disagree": 0}, "on_each_pair's_order": {"agree": 2, "disagree": 0, "too_close_to_tell": 1}, "mean_difference": 0.367, "mean_absolute_difference_as_percent_of_the_mean_size": 5.4, "mean_absolute_difference_in_changes_between_members_as_percent_of_their_mean_size": 36.0}, "HSE06 against r²SCAN+rVV10": {"on_each_member's_sign": {"agree": 3, "disagree": 0}, "on_each_pair's_order": {"agree": 3, "disagree": 0}, "mean_difference": -2.0, "mean_absolute_difference_as_percent_of_the_mean_size": 7.9, "mean_absolute_difference_in_changes_between_members_as_percent_of_their_mean_size": 3.5}}}, {"quantity": "the barrier to uniform reversal across the cation planes, in meV per formula unit", "methods_and_checks": ["DFT, from structures that the learned potential PET-MAD proposed. Each semilocal functional has its own relaxations, and any other method is a single point on those of r²SCAN+rVV10. A barrier is its top over the starting state, so it leaves out the larger climb from any lower structure on the way. Barriers have no measured values. The nearest checks against measurements follow, for r²SCAN+rVV10. The steepest slope of a uniform reversal's energy against its polarisation, on the route where it's least, against the coercive fields along c of (111) HfO2 films with Ce, Y or Zr: 7.7 times as large on 5 values (mark 50%). This missed our marks. Films switch by nuclei and moving walls."], "members": [{"member": "Nb", "r²SCAN+rVV10": 124.7, "r²SCAN": 138.7, "PBEsol": 129.9, "LDA": 125.1, "HSE06": 159.8}, {"member": "Ta", "r²SCAN+rVV10": 126.7, "r²SCAN": 140.7, "PBEsol": 131.9, "LDA": 127.1, "HSE06": 161.9}, {"member": "V", "r²SCAN+rVV10": 124.5, "r²SCAN": 141.1, "PBEsol": 127.8, "LDA": 119.6, "HSE06": 163.1}], "agreement": {"margin": 2.0, "all methods": {"on_each_member's_sign": {"agree": 3, "disagree": 0}, "on_each_pair's_order": {"agree": 0, "disagree": 1, "too_close_to_tell": 2}}, "r²SCAN against r²SCAN+rVV10": {"on_each_member's_sign": {"agree": 3, "disagree": 0}, "on_each_pair's_order": {"agree": 0, "disagree": 0, "too_close_to_tell": 3}, "mean_difference": 14.9, "mean_absolute_difference_as_percent_of_the_mean_size": 11.9, "mean_absolute_difference_in_changes_between_members_as_percent_of_their_mean_size": null}, "PBEsol against r²SCAN+rVV10": {"on_each_member's_sign": {"agree": 3, "disagree": 0}, "on_each_pair's_order": {"agree": 1, "disagree": 0, "too_close_to_tell": 2}, "mean_difference": 4.57, "mean_absolute_difference_as_percent_of_the_mean_size": 3.6, "mean_absolute_difference_in_changes_between_members_as_percent_of_their_mean_size": null}, "LDA against r²SCAN+rVV10": {"on_each_member's_sign": {"agree": 3, "disagree": 0}, "on_each_pair's_order": {"agree": 1, "disagree": 0, "too_close_to_tell": 2}, "mean_difference": -1.37, "mean_absolute_difference_as_percent_of_the_mean_size": 1.5, "mean_absolute_difference_in_changes_between_members_as_percent_of_their_mean_size": null}, "HSE06 against r²SCAN+rVV10": {"on_each_member's_sign": {"agree": 3, "disagree": 0}, "on_each_pair's_order": {"agree": 0, "disagree": 0, "too_close_to_tell": 3}, "mean_difference": 36.3, "mean_absolute_difference_as_percent_of_the_mean_size": 29.0, "mean_absolute_difference_in_changes_between_members_as_percent_of_their_mean_size": null}}}, {"quantity": "the barrier on the lowest free path found, in meV per formula unit", "methods_and_checks": ["DFT, from structures that the learned potential PET-MAD proposed. Each semilocal functional has its own relaxations, and any other method is a single point on those of r²SCAN+rVV10. A barrier is its top over the starting state, so it leaves out the larger climb from any lower structure on the way. On a free path the rows of atoms needn't reverse in step, so its barrier depends on the cell's size. The main method is r²SCAN+rVV10. The other methods have only the saddle that is highest in the main one. Barriers have no measured values. The nearest checks against measurements follow, for r²SCAN+rVV10. The steepest slope of a uniform reversal's energy against its polarisation, on the route where it's least, against the coercive fields along c of (111) HfO2 films with Ce, Y or Zr: 7.7 times as large on 5 values (mark 50%). This missed our marks. Films switch by nuclei and moving walls."], "members": [{"member": "Nb", "r²SCAN+rVV10": 21.2, "r²SCAN": 19.8, "PBEsol": 22.0, "LDA": 18.5, "HSE06": 20.1}, {"member": "Ta", "r²SCAN+rVV10": 21.7, "r²SCAN": 20.1, "PBEsol": 22.4, "LDA": 18.5, "HSE06": 21.1}, {"member": "V", "r²SCAN+rVV10": 9.2, "r²SCAN": 8.7, "PBEsol": 11.1, "LDA": 8.8, "HSE06": 8.5}], "agreement": {"margin": 2.0, "all methods": {"on_each_member's_sign": {"agree": 3, "disagree": 0}, "on_each_pair's_order": {"agree": 2, "disagree": 0, "too_close_to_tell": 1}}, "r²SCAN against r²SCAN+rVV10": {"on_each_member's_sign": {"agree": 3, "disagree": 0}, "on_each_pair's_order": {"agree": 2, "disagree": 0, "too_close_to_tell": 1}, "mean_difference": -1.17, "mean_absolute_difference_as_percent_of_the_mean_size": 6.7, "mean_absolute_difference_in_changes_between_members_as_percent_of_their_mean_size": 8.8}, "PBEsol against r²SCAN+rVV10": {"on_each_member's_sign": {"agree": 3, "disagree": 0}, "on_each_pair's_order": {"agree": 2, "disagree": 0, "too_close_to_tell": 1}, "mean_difference": 1.13, "mean_absolute_difference_as_percent_of_the_mean_size": 6.5, "mean_absolute_difference_in_changes_between_members_as_percent_of_their_mean_size": 9.6}, "LDA against r²SCAN+rVV10": {"on_each_member's_sign": {"agree": 3, "disagree": 0}, "on_each_pair's_order": {"agree": 2, "disagree": 0, "too_close_to_tell": 1}, "mean_difference": -2.1, "mean_absolute_difference_as_percent_of_the_mean_size": 12.1, "mean_absolute_difference_in_changes_between_members_as_percent_of_their_mean_size": 22.4}, "HSE06 against r²SCAN+rVV10": {"on_each_member's_sign": {"agree": 3, "disagree": 0}, "on_each_pair's_order": {"agree": 2, "disagree": 0, "too_close_to_tell": 1}, "mean_difference": -0.8, "mean_absolute_difference_as_percent_of_the_mean_size": 4.6, "mean_absolute_difference_in_changes_between_members_as_percent_of_their_mean_size": 4.0}}}, {"quantity": "the polarisation that reverses by the tetragonal structure, in μC/cm²", "methods_and_checks": ["DFT, from structures that the learned potential PET-MAD proposed. Each semilocal functional has its own relaxations, and any other method is a single point on those of r²SCAN+rVV10. The nearest checks against measurements follow, for r²SCAN+rVV10. The polarisation by the tetragonal route, against spontaneous ones inferred from Y-doped HfO2 films: 12% off on 3 values (mark 20%). This met our marks. That polarisation, against √3 times the remanent one of (111) HfO2 films with Ce, Y or Zr: 2.1 times as large on 5 values (mark 20%); the changes are 46% off; 2 of 2 go the right way. This missed our marks. A remanent value counts only the part of a film that is polar and switches."], "members": [{"member": "Nb", "r²SCAN+rVV10": 51.2, "r²SCAN": 48.8, "PBEsol": 52.1, "LDA": 54.6}, {"member": "Ta", "r²SCAN+rVV10": 51.3, "r²SCAN": 48.8, "PBEsol": 52.1, "LDA": 54.5}, {"member": "V", "r²SCAN+rVV10": 46.1, "r²SCAN": 43.2, "PBEsol": 47.6, "LDA": 50.6}], "agreement": {"margin": 0.3, "all methods": {"on_each_member's_sign": {"agree": 3, "disagree": 0}, "on_each_pair's_order": {"agree": 2, "disagree": 0, "too_close_to_tell": 1}}, "r²SCAN against r²SCAN+rVV10": {"on_each_member's_sign": {"agree": 3, "disagree": 0}, "on_each_pair's_order": {"agree": 2, "disagree": 0, "too_close_to_tell": 1}, "mean_difference": -2.6, "mean_absolute_difference_as_percent_of_the_mean_size": 5.2, "mean_absolute_difference_in_changes_between_members_as_percent_of_their_mean_size": 9.6}, "PBEsol against r²SCAN+rVV10": {"on_each_member's_sign": {"agree": 3, "disagree": 0}, "on_each_pair's_order": {"agree": 2, "disagree": 0, "too_close_to_tell": 1}, "mean_difference": 1.07, "mean_absolute_difference_as_percent_of_the_mean_size": 2.2, "mean_absolute_difference_in_changes_between_members_as_percent_of_their_mean_size": 13.5}, "LDA against r²SCAN+rVV10": {"on_each_member's_sign": {"agree": 3, "disagree": 0}, "on_each_pair's_order": {"agree": 2, "disagree": 0, "too_close_to_tell": 1}, "mean_difference": 3.7, "mean_absolute_difference_as_percent_of_the_mean_size": 7.5, "mean_absolute_difference_in_changes_between_members_as_percent_of_their_mean_size": 25.0}}}, {"quantity": "the polarisation that reverses across the cation planes, in μC/cm²", "methods_and_checks": ["DFT, from structures that the learned potential PET-MAD proposed. Each semilocal functional has its own relaxations, and any other method is a single point on those of r²SCAN+rVV10. The nearest checks against measurements follow, for r²SCAN+rVV10. The polarisation by the tetragonal route, against spontaneous ones inferred from Y-doped HfO2 films: 12% off on 3 values (mark 20%). This met our marks. That polarisation, against √3 times the remanent one of (111) HfO2 films with Ce, Y or Zr: 2.1 times as large on 5 values (mark 20%); the changes are 46% off; 2 of 2 go the right way. This missed our marks. A remanent value counts only the part of a film that is polar and switches."], "members": [{"member": "Nb", "r²SCAN+rVV10": 69.4, "r²SCAN": 71.1, "PBEsol": 69.0, "LDA": 68.5}, {"member": "Ta", "r²SCAN+rVV10": 69.4, "r²SCAN": 71.1, "PBEsol": 69.0, "LDA": 68.6}, {"member": "V", "r²SCAN+rVV10": 74.2, "r²SCAN": 76.3, "PBEsol": 73.3, "LDA": 72.4}], "agreement": {"margin": 0.3, "all methods": {"on_each_member's_sign": {"agree": 3, "disagree": 0}, "on_each_pair's_order": {"agree": 2, "disagree": 0, "too_close_to_tell": 1}}, "r²SCAN against r²SCAN+rVV10": {"on_each_member's_sign": {"agree": 3, "disagree": 0}, "on_each_pair's_order": {"agree": 2, "disagree": 0, "too_close_to_tell": 1}, "mean_difference": 1.83, "mean_absolute_difference_as_percent_of_the_mean_size": 2.6, "mean_absolute_difference_in_changes_between_members_as_percent_of_their_mean_size": 8.3}, "PBEsol against r²SCAN+rVV10": {"on_each_member's_sign": {"agree": 3, "disagree": 0}, "on_each_pair's_order": {"agree": 2, "disagree": 0, "too_close_to_tell": 1}, "mean_difference": -0.567, "mean_absolute_difference_as_percent_of_the_mean_size": 0.8, "mean_absolute_difference_in_changes_between_members_as_percent_of_their_mean_size": 10.4}, "LDA against r²SCAN+rVV10": {"on_each_member's_sign": {"agree": 3, "disagree": 0}, "on_each_pair's_order": {"agree": 2, "disagree": 0, "too_close_to_tell": 1}, "mean_difference": -1.17, "mean_absolute_difference_as_percent_of_the_mean_size": 1.6, "mean_absolute_difference_in_changes_between_members_as_percent_of_their_mean_size": 20.8}}}]}